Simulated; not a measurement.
{"formula": "Pd2Pt2Au3", "space_group": "C2/m", "property": "relaxed structure and formation energy", "method": {"name": "r²SCAN", "program": "dft", "known_error": "On alloys and other crystals with few anions or none in our tests, it missed measured formation enthalpies by 0.05 eV per atom and volumes by 1.5% on average. Its competing phases and elements may have used any of our builds. Put on one zero, their energies agreed within 0.13 meV per atom in nine of ten, but about one magnetic run in fifty ended in another state."}, "notes": ["A learned potential took the relaxation's first steps, and DFT finished it. No distortion of lower symmetry was looked for, except any that an order of spins or orbitals brings, so the crystal may be unstable against one.", "The values with spin–orbit coupling rest on a further run, with no atom moved. All the others leave it out.", "The hull is built from a list of measured and predicted phases of these elements, in the same method. Most of those were relaxed by a learned potential and then loosely by DFT, which in a few left the potential's cell as it was.", "In our tests the cohesive energies of 22 transition metals missed by 0.4 eV per atom on average, and a compound carries its elements' errors in proportion.", "The states at the Fermi level are averaged over about 0.1 eV.", "A label such as Au1 counts that element's sites, in the structure's order.", "The formation energy is relative to fcc Pd (ferromagnetic in r²SCAN, unlike the real metal; the moments lower that metal by about 10 meV per Pd atom), fcc Pt and fcc Au.", "Our list of phases has no other structure of this formula, so none was compared."], "structure": {"cell": {"a": 8.874, "b": 3.971, "c": 6.472, "beta": 99.28}, "sites": [["Pd", "4i", 0.4299, 0, 0.2931], ["Pt", "4i", 0.1429, 0, 0.4341], ["Au", "2a", 0, 0, 0], ["Au", "4i", 0.2861, 0, 0.8533]], "relaxed_in": "r²SCAN", "before_relaxation": {"source": "a calculated one from the Alexandria database", "space_group": "C2/m", "cell": {"a": 8.947, "b": 4.026, "c": 6.509, "beta": 99.28}, "sites": [["Pd", "4i", 0.4291, 0, 0.2932], ["Pt", "4i", 0.1423, 0, 0.434], ["Au", "2a", 0, 0, 0], ["Au", "4i", 0.2866, 0, 0.853]]}}, "values": {"formation_energy_eV_per_atom": -0.032, "energy_above_hull_meV_per_atom": 45, "cohesive_energy_eV_per_atom": 4.29, "band_gap_eV": 0.0, "states_at_fermi_level_per_eV_per_atom": 0.67, "unenhanced_sommerfeld_coefficient_mJ_per_K2_per_mol_of_atoms": 1.57, "density_g_per_cm3": 17.62, "volume_Å3_per_atom": 16.08, "magnetic_order": "none", "formation_energy_with_spin_orbit_eV_per_atom": -0.042, "band_gap_with_spin_orbit_eV": 0.0, "states_at_fermi_level_with_spin_orbit_per_eV_per_atom": 0.67, "dimensions_of_bonding": 3, "is_polar": false, "nearest_neighbours_Å": {"Pd–Pd": 2.76, "Pt–Pt": 2.79, "Au–Au": 2.8}, "neighbours": {"Pd": "1 Pd at 2.76 Å, 5 Pt (2 at 2.79, 2 at 2.80 and 1 at 2.84 Å) and 6 Au at 2.82 to 2.93 Å [cuboctahedron]", "Pt": "3 Pt (2 at 2.79 and 1 at 2.80 Å), 5 Pd (2 at 2.79, 2 at 2.80 and 1 at 2.84 Å) and 4 Au (1 at 2.80, 2 at 2.86 and 1 at 2.89 Å) [cuboctahedron]", "Au1": "6 Au (4 at 2.80 and 2 at 2.85 Å), 4 Pd at 2.88 Å and 2 Pt at 2.89 Å [cuboctahedron]", "Au2": "5 Au (2 at 2.80, 1 at 2.85 and 2 at 2.89 Å), 3 Pt (1 at 2.80 and 2 at 2.86 Å) and 4 Pd (2 at 2.82, 1 at 2.83 and 1 at 2.93 Å) [cuboctahedron]"}, "lowest_mixture_of_other_formulas": [{"formula": "Pd4Au7", "space_group": "P-1", "share_of_atoms": 0.524, "formation_energy_eV_per_atom": -0.107, "structure_is_by_analogy": true}, {"formula": "Pt", "share_of_atoms": 0.286}, {"formula": "PdAu", "space_group": "I4_1/amd", "share_of_atoms": 0.191, "formation_energy_eV_per_atom": -0.111, "structure_is_from": "our own calculations"}], "energy_above_that_mixture_meV_per_atom": 45}, "notes_on_the_results": {"notes": ["No lower state came from starting with parallel or opposed spins."]}, "run_times": {"relaxation_and_ground_state": ["The learned potential PET-MAD, first guess at the structure, which DFT may not use (7 atoms): 9 s on 4 vCPUs (Intel Xeon).", "r²SCAN single point, 8 runs (7 atoms): from 11 s (300 k-points, light settings) to 26 s (784 k-points) on 4 vCPUs (AMD EPYC), summing to 2.5 min.", "r²SCAN single point, 4 runs (14 atoms, spin-polarised, light settings): from 15 s (160 k-points) to 23 s (150 k-points) on 16 vCPUs (AMD EPYC), summing to 73 s.", "r²SCAN relaxation (7 atoms, 360 k-points, 6 steps): 12 s on 16 vCPUs (AMD EPYC).", "r²SCAN single point with band energies (7 atoms, 400 k-points, bands at 533 k-points): 15 s on 16 vCPUs (AMD EPYC).", "r²SCAN single point with density of states (7 atoms, 192 k-points, 1,536-point k-mesh for the density of states): 11 s on 16 vCPUs (AMD EPYC).", "r²SCAN+SOC single point with density of states (7 atoms, 192 k-points, 1,536-point k-mesh for the density of states): 23 s on 16 vCPUs (AMD EPYC).", "Together these used 46 vCPU-minutes."]}}